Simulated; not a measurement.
{"material": "amorphous Hf₆₆Si₂₅Al₉ oxide", "family": "amorphous high-κ oxides", "design": {"base": "Hf", "second": "Si", "second_percent": 25, "third": "Al", "third_percent": 9, "fourth": null, "fourth_percent": 0, "nitrogen": 0}, "nominal_atomic_percent": {"Al": 3.05, "Hf": 22.34, "O": 66.16, "Si": 8.46}, "method": "One cell of this glass, which learned potentials quenched from the melt and DFT then relaxed. One cell's values scatter about the glass's. Springs kept the hot anions from pairing. So fast a quench leaves more disorder than a real glass has, and the composition may really crystallise or unmix. VASP then calculated the cells in r²SCAN+rVV10 at one k-point, without spin. A learned potential proposes how the ions follow a strain or a field, and directions in which it slides are pinned. That can leave one cell's modulus a fifth too high. The moduli are Voigt's averages, an upper bound. Neighbours are counted within 1.32 times the cation's usual distance to its three nearest anions, and their means are over the cations. The mean bond length averages each kind of bond's median. The formation energy is from the elements' crystals and molecules, with no correction. The electrons' responses are plain r²SCAN's. The spectrum is of independent electrons on a finer mesh, with the empty bands raised by HSE06's shift. Tauc's line is fitted where α is 30,000 to 200,000 per cm, and no gap is given where it ends well below the cells' lowest transitions. The index is at 633 nm, from ε∞ in a finite field, with that spectrum's dispersion.", "check_against_measurements": {"summary": "Against measurements on dense films and bulk glasses of oxides and oxynitrides, this method's mean error, and its root-mean-square error in a change, were: density 1% low and 5% (45 cases); Young's modulus 18% low and 21% (29 cases); index 1% high and 3% (34 cases); dielectric constant κ 3% low and 37% (76 cases); Tauc gap 13% low and 23% (31 cases, and 1 with no value). Over amorphous materials of all sorts, they were 1% high and 2% for 50 bond lengths, and 1% high and 13% for 53 coordination numbers. No formation energy or thermal conductivity was compared.", "properties": {"density": {"bar": "met", "least_change_taken_as_resolved": "12%"}, "Young's modulus": {"bar": "missed, with an error in a change of 21% (23% among films), against a bar of 11% and 64% for predicting no change", "least_change_taken_as_resolved": "26%"}, "refractive index": {"bar": "missed, with an error in a change of 4.1% among films, against a bar of 3.5% and 19% for predicting no change", "least_change_taken_as_resolved": "7%"}, "dielectric constant κ": {"bar": "missed, with an error in a change of 37% (45% among films), against a bar of 15% and 90% for predicting no change", "least_change_taken_as_resolved": "57%"}, "Tauc gap": {"bar": "missed, with an error in a change of 23%, against a bar of 9% and 39% for predicting no change", "least_change_taken_as_resolved": "26%"}, "mean bond length": {"bar": "missed, with an error in a change of 2.7% among films, against a bar of 2% and 22% for predicting no change", "least_change_taken_as_resolved": "4%"}, "mean coordination number": {"bar": "missed, with an error in a change of 13% (15% among films), against a bar of 10% and 69% for predicting no change", "least_change_taken_as_resolved": "17%"}}}, "atoms_in_the_cell": {"Al": 4, "Hf": 22, "O": 66, "Si": 8}, "density_g_per_cm3": 6.837, "youngs_modulus_gpa": 101.588, "mean_coordination": 5.265, "mean_bond_length_angstrom": 1.966, "formation_energy_ev_per_atom": -3.437, "bulk_modulus_gpa": 87.161, "shear_modulus_gpa": 38.9, "failures": [], "structure_from_the_learned_potential": {"cubic_cell_side_angstrom": 10.913, "positions_angstrom": {"Al": [[3.549, 0.904, 4.013], [9.965, 0.824, 10.83], [1.088, 0.178, 8.428], [9.426, 0.418, 2.993]], "Hf": [[6.493, 6.125, 3.378], [3.255, 5.906, 4.546], [9.389, 8.433, 9.617], [1.014, 4.177, 1.807], [9.342, 6.435, 1.34], [1.647, 3.047, 4.69], [9.043, 3.911, 4.21], [7.4, 9.112, 1.148], [6.573, 8.558, 7.905], [5.842, 0.792, 1.839], [0.158, 4.711, 7.004], [1.839, 2.815, 9.887], [7.344, 0.622, 9.485], [4.047, 1.65, 7.42], [9.84, 1.057, 5.961], [8.169, 3.516, 0.738], [1.794, 0.418, 1.663], [8.495, 6.433, 6.447], [3.948, 8.858, 2.685], [1.866, 8.169, 7.008], [1.079, 6.049, 9.81], [6.672, 5.852, 9.614]], "O": [[7.359, 10.352, 8.005], [2.485, 4.277, 3.285], [4.838, 6.249, 10.142], [6.395, 3.802, 10.152], [8.547, 4.838, 2.573], [9.959, 10.371, 4.476], [8.7, 8.042, 7.801], [10.617, 8.174, 3.133], [0.414, 9.053, 9.411], [9.241, 1.807, 4.056], [3.766, 0.153, 2.263], [9.292, 8.368, 0.806], [8.166, 1.885, 6.625], [8.074, 10.577, 2.256], [5.942, 4.432, 2.461], [8.671, 1.982, 10.347], [1.85, 9.372, 2.477], [2.616, 7.71, 9.6], [8.958, 7.926, 5.135], [7.312, 2.159, 1.86], [2.009, 4.768, 0.074], [5.811, 9.592, 2.384], [0.031, 3.566, 3.497], [2.252, 10.306, 10.822], [6.422, 10.682, 0.101], [4.84, 7.181, 3.623], [3.799, 3.223, 9.319], [6.974, 3.007, 4.51], [0.947, 6.512, 7.817], [7.475, 5.511, 4.96], [7.291, 7.892, 10.039], [4.864, 2.033, 0.579], [7.518, 7.293, 2.167], [4.718, 10.798, 7.013], [4.854, 2.066, 3.428], [6.058, 8.8, 5.979], [0.468, 1.15, 9.88], [9.985, 5.275, 5.357], [3.239, 7.251, 6.001], [4.122, 8.273, 0.754], [9.301, 5.185, 7.774], [1.833, 1.267, 3.553], [6.721, 6.422, 7.7], [10.169, 6.567, 10.24], [0.59, 8.538, 5.601], [1.806, 2.353, 0.963], [2.216, 9.9, 7.794], [0.075, 2.733, 6.1], [5.596, 2.613, 6.61], [4.92, 8.643, 9.014], [1.23, 7.846, 0.659], [2.415, 7.157, 3.132], [3.173, 1.861, 5.559], [1.934, 4.735, 5.807], [10.578, 0.102, 7.429], [10.162, 3.852, 0.813], [6.448, 0.467, 5.156], [8.999, 10.379, 10.202], [10.567, 0.555, 1.599], [8.003, 5.473, 0.14], [0.349, 6.132, 2.023], [4.812, 4.615, 4.666], [0.765, 4.171, 8.894], [5.604, 1.564, 9.034], [2.177, 1.622, 8.23], [4.158, 10.17, 4.556]], "Si": [[1.681, 8.895, 10.41], [5.142, 2.738, 10.097], [1.11, 7.778, 2.352], [10.233, 8.721, 4.629], [4.245, 7.75, 10.154], [5.379, 10.213, 5.662], [5.545, 3.502, 3.737], [6.78, 1.951, 5.788]]}}, "structure_relaxed_by_dft": {"cubic_cell_side_angstrom": 10.889, "positions_angstrom": {"Al": [[3.53, 0.894, 3.993], [9.97, 0.854, 10.793], [1.111, 0.323, 8.349], [9.368, 0.43, 2.964]], "Hf": [[6.465, 6.083, 3.401], [3.239, 5.905, 4.567], [9.361, 8.401, 9.604], [1.022, 4.17, 1.813], [9.315, 6.416, 1.367], [1.644, 3.032, 4.695], [9.041, 3.915, 4.237], [7.344, 9.037, 1.161], [6.548, 8.54, 7.867], [5.854, 0.748, 1.837], [0.162, 4.681, 7.008], [1.858, 2.876, 9.877], [7.361, 0.614, 9.461], [4.05, 1.643, 7.413], [9.784, 1.039, 5.926], [8.124, 3.52, 0.77], [1.783, 0.418, 1.654], [8.479, 6.419, 6.443], [3.92, 8.822, 2.708], [1.817, 8.196, 7.061], [1.026, 6.08, 9.792], [6.713, 5.813, 9.563]], "O": [[7.368, 10.322, 7.973], [2.483, 4.28, 3.3], [4.888, 6.217, 10.106], [6.416, 3.776, 10.115], [8.521, 4.829, 2.603], [9.917, 10.35, 4.439], [8.677, 8.021, 7.783], [10.582, 8.144, 3.123], [0.456, 8.772, 9.305], [9.215, 1.813, 4.042], [3.748, 0.139, 2.243], [9.251, 8.361, 0.814], [8.129, 1.895, 6.607], [8.019, 10.548, 2.232], [5.95, 4.406, 2.408], [8.656, 1.985, 10.351], [1.83, 9.346, 2.458], [2.668, 7.664, 9.559], [8.917, 7.918, 5.119], [7.308, 2.131, 1.887], [1.993, 4.792, 0.067], [5.783, 9.552, 2.403], [0.038, 3.567, 3.499], [2.191, 10.28, 10.772], [6.439, 10.631, 0.087], [4.818, 7.159, 3.647], [3.817, 3.229, 9.302], [6.957, 2.997, 4.479], [0.924, 6.481, 7.785], [7.468, 5.471, 4.973], [7.281, 7.859, 10.008], [4.886, 2.004, 0.572], [7.489, 7.257, 2.194], [4.726, 10.765, 6.997], [4.835, 2.045, 3.408], [6.054, 8.769, 5.935], [0.502, 1.192, 9.848], [9.994, 5.304, 5.362], [3.174, 7.258, 6.035], [4.135, 8.231, 0.767], [9.244, 5.138, 7.769], [1.814, 1.253, 3.544], [6.69, 6.425, 7.653], [10.082, 6.519, 10.252], [0.571, 8.557, 5.616], [1.815, 2.364, 0.968], [2.211, 9.954, 7.839], [0.043, 2.727, 6.068], [5.558, 2.63, 6.578], [4.936, 8.648, 9.024], [1.248, 7.81, 0.638], [2.399, 7.149, 3.157], [3.176, 1.831, 5.541], [1.948, 4.701, 5.827], [10.557, 0.135, 7.412], [10.128, 3.877, 0.841], [6.424, 0.468, 5.119], [9.069, 10.37, 10.114], [10.531, 0.574, 1.591], [7.945, 5.47, 0.198], [0.365, 6.124, 2.024], [4.828, 4.623, 4.61], [0.727, 4.185, 8.904], [5.616, 1.549, 8.997], [2.151, 1.758, 8.141], [4.126, 10.135, 4.542]], "Si": [[1.706, 8.844, 10.34], [5.158, 2.72, 10.068], [1.102, 7.752, 2.337], [10.2, 8.707, 4.617], [4.275, 7.712, 10.141], [5.363, 10.181, 5.632], [5.535, 3.479, 3.686], [6.745, 1.955, 5.761]]}}, "run_times": ["melt and quench on the learned potential PET-MAD-S 1.6, 6 runs (98 to 101 atoms): 4,158 to 5,139 s each on 4 vCPUs (Intel Xeon).", "r²SCAN+rVV10 relaxation in VASP, 6 runs (98 to 101 atoms): 270 to 1,483 s each on 16 vCPUs (AMD EPYC, Intel Xeon).", "r²SCAN response to a field in VASP, 4 runs (100 to 101 atoms): 745 to 1,637 s each on 16 vCPUs (AMD EPYC, Intel Xeon).", "r²SCAN+rVV10 force constants in VASP, 4 runs (100 to 101 atoms): 518 to 784 s each on 16 vCPUs (AMD EPYC, Intel Xeon).", "r²SCAN+rVV10 elastic constants in VASP, 6 runs (98 to 101 atoms): 739 to 1,268 s each on 16 vCPUs (AMD EPYC, Intel Xeon).", "HSE06 levels in VASP, 4 runs (100 to 101 atoms): 141 to 313 s each on 16 vCPUs (AMD EPYC, Intel Xeon).", "r²SCAN optical spectrum in VASP, 4 runs (100 to 101 atoms): 512 to 1,023 s each on 16 vCPUs (AMD EPYC, Intel Xeon)."]}